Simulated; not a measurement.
{"formula": "Na2Fe(PO4)F", "space_group": "Pbcn", "property": "electric field gradients and quadrupole couplings", "method": {"name": "r²SCAN+U (U = 2.5 eV on Fe)", "program": "dft", "known_error": "In our tests on 74 crystals, none a known magnet or with a U, 83 quadrupole couplings lay typically 10% from the measured ones, but small ones can be far off, and in four salts with nearly degenerate d orbitals Fe's Mössbauer splittings were mostly 1.6 to 3 times too large."}, "notes": ["The gradients are for atoms at rest. Vzz is the tensor's principal value of largest size. A coupling is the size of eQVzz/h, for the isotope's tabulated quadrupole moment Q (Stone, IAEA, INDC(NDS)-0833, 2021). A site's number counts its element's sites in the structure's order.", "The gradients are those of the magnetic state, whose order, uneven filling of the orbitals or slight distortion can give a site a gradient or an asymmetry that the structure's symmetry forbids. Where it makes a site's atoms differ, the largest is given. An NQR line leaves out the hyperfine field of that order, which would split it.", "The remaining notes are on the crystal's structure and ground state.", "In our tests on oxides, the gap in r²SCAN with a U missed measured ones by 0.5 eV on average, and was about as often too wide as too narrow.", "r²SCAN+U can choose the wrong magnetic order, or give one to a crystal that really has none."], "caution": "The crystal's structure or ground state is in some doubt; see the notes after the results.", "structure": {"cell": {"a": 5.166, "b": 13.868, "c": 11.82}, "sites": [["Na", "8d", 0.2353, 0.2439, 0.1721], ["Na", "8d", 0.2372, 0.3753, 0.9153], ["Fe", "8d", 0.2309, 0.4904, 0.6742], ["P", "8d", 0.2008, 0.1198, 0.9132], ["O", "8d", 0.0986, 0.1061, 0.6014], ["O", "8d", 0.1651, 0.4644, 0.3498], ["O", "8d", 0.218, 0.2832, 0.3644], ["O", "8d", 0.2338, 0.3856, 0.5401], ["F", "4c", 0, 0.1036, 0.25], ["F", "4c", 0, 0.6226, 0.25]], "relaxed_in": "r²SCAN+U (U = 2.5 eV on Fe)", "starting_structure": "a calculated one from the Materials Project"}, "values": {"sites": {"Na1": {"Vzz_1e21_V_per_m2": 0.67, "asymmetry": 0.68, "Vzz_axis": "at 79° to its shortest bond (to O)", "isotope": "23Na", "quadrupole_coupling_size_MHz": 1.68, "highest_NQR_line_MHz": 0.904}, "Na2": {"Vzz_1e21_V_per_m2": 0.94, "asymmetry": 0.18, "Vzz_axis": "at 89° to its shortest bond (to O)", "isotope": "23Na", "quadrupole_coupling_size_MHz": 2.37, "highest_NQR_line_MHz": 1.19}, "Fe": {"Vzz_1e21_V_per_m2": 18.0, "asymmetry": 0.2}, "P": {"Vzz_1e21_V_per_m2": -1.99, "asymmetry": 0.69}, "O1": {"Vzz_1e21_V_per_m2": 8.85, "asymmetry": 0.34, "isotope": "17O", "quadrupole_coupling_size_MHz": 5.48, "highest_NQR_line_MHz": 1.61}, "O2": {"Vzz_1e21_V_per_m2": 8.72, "asymmetry": 0.37, "isotope": "17O", "quadrupole_coupling_size_MHz": 5.4, "highest_NQR_line_MHz": 1.58}, "O3": {"Vzz_1e21_V_per_m2": 8.0, "asymmetry": 0.07, "isotope": "17O", "quadrupole_coupling_size_MHz": 4.95, "highest_NQR_line_MHz": 1.48}, "O4": {"Vzz_1e21_V_per_m2": 8.73, "asymmetry": 0.12, "isotope": "17O", "quadrupole_coupling_size_MHz": 5.41, "highest_NQR_line_MHz": 1.62}, "F1": {"Vzz_1e21_V_per_m2": -4.04, "asymmetry": 0.1}, "F2": {"Vzz_1e21_V_per_m2": -3.88, "asymmetry": 0.27}}}, "ground_state": {"method": "r²SCAN+U", "program": "dft", "energy_above_hull_meV_per_atom": 0, "magnetic_order": "ferromagnetic", "kind_of_order_is_decided_in_this_method": false}, "notes_on_the_results": {"notes": ["The remaining notes are on the crystal's structure and ground state.", "The magnetic order is undecided, since the lowest states are too close to rank with confidence.", "The electrons with a U may settle in several states, and this is the lowest that a search found in this cell."]}, "run_times": {"this_property": ["r²SCAN+U single point with electric field gradients (72 atoms, 60 k-points, spin-polarised): 4.1 min on 16 vCPUs (Intel Xeon)."]}}